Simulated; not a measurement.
{"pair": "Na–V", "atomic_numbers": [11, 23], "series": ["Short-range repulsion between Na and another atom", "Short-range repulsion between V and another atom"], "about": "The energy of two neutral atoms as they're pushed together, over that of the separate atoms in the same method. It sets how an ion scatters and slows in plasma etching, sputtering and implantation. Each value is that of the lowest electronic state found with the nuclei at rest. A real collision can be too fast to stay in that state, and can eject electrons, and in a solid the neighbours change the last few eV.", "method": "All-electron calculations in PySCF, spin-unrestricted, with scalar relativity (spin-free X2C), Gaussian nuclei, density fitting and no spin–orbit coupling. The basis is Dyall's uncontracted all-electron triple-zeta one, to which we added even-tempered diffuse functions, and d and f functions in its gaps. It has no counterpoise correction. Of the functionals, r²SCAN is the main one, and only ωB97M-V has a term for dispersion.", "search": "At each distance r²SCAN searched the spins and the numbers of filled σ, π, δ and φ orbitals, in the like double-zeta basis, with real orbitals and the symmetry C2v. It moved one electron at a time, tried the neighbouring distances' configurations and orbitals, and tried opposite spins on the two atoms. The other methods ranked up to twelve of its configurations within 2 eV of its lowest, in that basis. Its own lowest few and each of theirs were then run in the triple-zeta basis, where each method gives its lowest. They all start from r²SCAN's orbitals, so they can miss a state that it puts higher or lacks, as where Hartree–Fock would part the two spins further, or slide into another of the same symmetry. No solution's stability was tested, so one may be a saddle point, and too high. For each free atom, up to eight within 2 eV were run in every method. A d-block atom was also run from every high-spin filling of its s and d orbitals, and of their hybrids. Under about 100 eV, Hartree–Fock then made a like search of its own for the pair, and gives the lower of its two results. MP2 and CCSD(T) weren't run on that search's states.", "correlated_methods": "CCSD(T) is unrestricted MP2 in the triple-zeta basis, plus the difference between CCSD(T) and MP2 in the double-zeta one, without its highest empty orbitals. For the pair it's the lowest over the configurations that are lowest in r²SCAN, ωB97M-V or MP2. A run with an amplitude over 0.6 has broken down, and isn't counted, for the pair or for an atom. CCSD(T) also needs the same Hartree–Fock determinant in both bases. So under 100 eV it isn't given where a jump in the difference between their MP2 correlation energies suggests otherwise, as at about 0.2% of points. MP2 and CCSD(T) correlate all 34 electrons.", "formulas": "ZBL, Kr–C and Molière aren't calculations of this pair. They're the general screened Coulomb formulas that simulators of sputtering and implantation use, with the last two on Firsov's screening length, as in SDTrimSP's manual (Mutzke et al., report IPP 2019-02).", "numerical_checks": "A sample of 89 pairs was searched again, about twice as widely. Atoms with open d shells are the hardest to search, and there is one such atom in 39 of those pairs, and two in 14. Of the sample's 1845 distances, the second search was over 0.05 eV lower at 5 (at worst by 0.08 eV, for Mg–La at 2.2 Å, or 4% of its energy of 2.11 eV), and the first at 4 (at worst by 0.12 eV, for Br–Zr at 2 Å, or 7.1% of its energy of -1.67 eV). At 24 test geometries of 12 pairs, a much finer grid, exact integrals on the same density, and dropping fewer nearly dependent functions each moved r²SCAN's repulsion by at most 0.004 eV, and at most 0.7%.", "lab_check": "This sort of pair hasn't been checked against measurements, which we have only for pairs of noble gases. Pairs of noble gases missed our check against 26 curves of 14 pairs, which were fitted to the scattering of fast beams between 1954 and 1974, and mostly come from one review (Leonas, Sov. Phys. Usp. 15, 266 (1973)). At the middles of those curves, from 0.4 to 78 eV, r²SCAN's closest approach is off by a mean 5.4% (the mark was 5%, the signed mean is +3.7% and the worst 13%), CCSD(T)'s by 5.4% and the ZBL formula's by 9.7%. In its changes between pairs, of a mean 0.61 Å, r²SCAN is off by 21% (the mark was a third), with the right sign in 219 of the 222 over 0.1 Å.", "doubts": ["CCSD(T) puts the free V atom's configuration that is lowest in r²SCAN 0.3 eV over another. So the two methods' curves end in unlike atoms, and r²SCAN's last few eV are less sure, as are the formulas' errors against them.", "Some of these results are doubtful; see the notes after them."], "free_atoms_in_r²SCAN": {"Na": {"spin": 1, "highest_filled_level_eV": -3.11}, "V": {"spin": 5, "highest_filled_level_eV": -2.8, "spin_in_other_methods": {"ωB97M-V": 3, "Hartree–Fock": 3, "CCSD(T)": 3}}}, "energies_eV": [{"distance_Å": 0.15, "r²SCAN": 8953.5, "LDA": 8940.2, "PBE0": 8952.3, "ωB97M-V": 8955.9, "Hartree–Fock": 8961.5, "MP2": 8954.9, "CCSD(T)": 8956.1, "ZBL": 8742.5, "Kr–C": 8972.5, "Molière": 8601.0}, {"distance_Å": 0.2, "r²SCAN": 5116.7, "LDA": 5105.2, "PBE0": 5115.3, "ωB97M-V": 5118.0, "Hartree–Fock": 5122.8, "MP2": 5116.2, "CCSD(T)": 5117.3, "ZBL": 5067.2, "Kr–C": 5258.2, "Molière": 5068.0}, {"distance_Å": 0.25, "r²SCAN": 3200.0, "LDA": 3189.8, "PBE0": 3198.6, "ωB97M-V": 3200.9, "Hartree–Fock": 3204.6, "MP2": 3199.0, "CCSD(T)": 3200.0, "ZBL": 3187.3, "Kr–C": 3358.4, "Molière": 3276.5}, {"distance_Å": 0.3, "r²SCAN": 2158.9, "LDA": 2149.6, "PBE0": 2157.5, "ωB97M-V": 2159.6, "Hartree–Fock": 2163.4, "MP2": 2158.0, "CCSD(T)": 2158.9, "ZBL": 2117.6, "Kr–C": 2267.9, "Molière": 2257.1}, {"distance_Å": 0.35, "r²SCAN": 1533.4, "LDA": 1525.4, "PBE0": 1532.3, "ωB97M-V": 1534.1, "Hartree–Fock": 1538.6, "MP2": 1533.0, "CCSD(T)": 1533.9, "ZBL": 1464.8, "Kr–C": 1592.6, "Molière": 1627.4}, {"distance_Å": 0.4, "r²SCAN": 1080.6, "LDA": 1073.2, "PBE0": 1079.4, "ωB97M-V": 1080.6, "Hartree–Fock": 1085.9, "MP2": 1079.2, "CCSD(T)": 1080.3, "ZBL": 1045.6, "Kr–C": 1151.7, "Molière": 1213.4}, {"distance_Å": 0.45, "r²SCAN": 765.4, "LDA": 759.1, "PBE0": 764.4, "ωB97M-V": 765.3, "Hartree–Fock": 769.7, "MP2": 763.8, "CCSD(T)": 764.7, "ZBL": 765.5, "Kr–C": 852.2, "Molière": 927.7}, {"distance_Å": 0.5, "r²SCAN": 553.5, "LDA": 548.0, "PBE0": 552.6, "ωB97M-V": 553.3, "Hartree–Fock": 557.5, "MP2": 551.9, "CCSD(T)": 552.7, "ZBL": 572.4, "Kr–C": 642.6, "Molière": 722.9}, {"distance_Å": 0.6, "r²SCAN": 310.5, "LDA": 305.9, "PBE0": 309.8, "ωB97M-V": 310.2, "Hartree–Fock": 314.6, "MP2": 309.2, "CCSD(T)": 309.8, "ZBL": 336.5, "Kr–C": 382.4, "Molière": 457.3}, {"distance_Å": 0.7, "r²SCAN": 191.0, "LDA": 186.9, "PBE0": 190.4, "ωB97M-V": 190.5, "Hartree–Fock": 195.0, "MP2": 189.9, "CCSD(T)": 190.4, "ZBL": 208.2, "Kr–C": 238.7, "Molière": 300.2}, {"distance_Å": 0.8, "r²SCAN": 126.6, "LDA": 122.9, "PBE0": 126.0, "ωB97M-V": 126.0, "Hartree–Fock": 130.8, "MP2": 125.7, "CCSD(T)": 126.1, "ZBL": 133.9, "Kr–C": 154.7, "Molière": 202.1}, {"distance_Å": 0.9, "r²SCAN": 86.65, "LDA": 83.23, "PBE0": 86.24, "ωB97M-V": 86.14, "Hartree–Fock": 90.74, "MP2": 85.97, "CCSD(T)": 86.32, "ZBL": 88.64, "Kr–C": 103.2, "Molière": 138.5}, {"distance_Å": 1.0, "r²SCAN": 57.33, "LDA": 54.92, "PBE0": 57.25, "ωB97M-V": 57.35, "Hartree–Fock": 60.79, "MP2": 57.58, "CCSD(T)": 57.74, "ZBL": 60.09, "Kr–C": 70.53, "Molière": 96.17}, {"distance_Å": 1.1, "r²SCAN": 37.16, "LDA": 35.16, "PBE0": 37.09, "ωB97M-V": 37.17, "Hartree–Fock": 39.93, "MP2": 37.24, "CCSD(T)": 37.37, "ZBL": 41.55, "Kr–C": 49.1, "Molière": 67.49}, {"distance_Å": 1.2, "r²SCAN": 23.91, "LDA": 22.25, "PBE0": 23.88, "ωB97M-V": 23.9, "Hartree–Fock": 26.21, "MP2": 23.94, "CCSD(T)": 24.0, "ZBL": 29.21, "Kr–C": 34.7, "Molière": 47.76}, {"distance_Å": 1.3, "r²SCAN": 15.48, "LDA": 14.07, "PBE0": 15.48, "ωB97M-V": 15.44, "Hartree–Fock": 17.47, "MP2": 15.51, "CCSD(T)": 15.5, "ZBL": 20.84, "Kr–C": 24.82, "Molière": 34.04}, {"distance_Å": 1.4, "r²SCAN": 10.18, "LDA": 8.977, "PBE0": 10.2, "ωB97M-V": 10.11, "Hartree–Fock": 11.95, "MP2": 10.24, "CCSD(T)": 10.17, "ZBL": 15.07, "Kr–C": 17.94, "Molière": 24.41}, {"distance_Å": 1.5, "r²SCAN": 6.849, "LDA": 5.812, "PBE0": 6.885, "ωB97M-V": 6.748, "Hartree–Fock": 8.468, "MP2": 6.936, "CCSD(T)": 6.827, "ZBL": 11.03, "Kr–C": 13.06, "Molière": 17.59}, {"distance_Å": 1.6, "r²SCAN": 4.732, "LDA": 3.825, "PBE0": 4.767, "ωB97M-V": 4.602, "Hartree–Fock": 6.229, "MP2": 4.83, "CCSD(T)": 4.696, "ZBL": 8.17, "Kr–C": 9.577, "Molière": 12.73}, {"distance_Å": 1.8, "r²SCAN": 2.393, "LDA": 1.666, "PBE0": 2.399, "ωB97M-V": 2.206, "Hartree–Fock": 3.737, "MP2": 2.487, "CCSD(T)": 2.337, "ZBL": 4.621, "Kr–C": 5.23, "Molière": 6.749}, {"distance_Å": 2.0, "r²SCAN": 1.023, "LDA": 0.369, "PBE0": 0.997, "ωB97M-V": 0.775, "Hartree–Fock": 2.326, "MP2": 1.087, "CCSD(T)": 0.939, "ZBL": 2.711, "Kr–C": 2.903, "Molière": 3.622}, {"distance_Å": 2.2, "r²SCAN": 0.206, "LDA": -0.418, "PBE0": 0.153, "ωB97M-V": -0.065, "Hartree–Fock": 1.458, "MP2": 0.27, "CCSD(T)": 0.114, "ZBL": 1.641, "Kr–C": 1.63, "Molière": 1.963}, {"distance_Å": 2.4, "r²SCAN": -0.257, "LDA": -0.845, "PBE0": -0.321, "ωB97M-V": -0.526, "Hartree–Fock": 0.94, "MP2": -0.178, "CCSD(T)": -0.335, "ZBL": 1.02, "Kr–C": 0.924, "Molière": 1.073}, {"distance_Å": 2.6, "r²SCAN": -0.511, "LDA": -1.05, "PBE0": -0.571, "ωB97M-V": -0.752, "Hartree–Fock": 0.63, "MP2": -0.405, "CCSD(T)": -0.551, "ZBL": 0.648, "Kr–C": 0.528, "Molière": 0.591}], "closest_approach": {"about": "The turning point of a head-on collision with that energy in the centre-of-mass frame, by interpolating each method's energies.", "values": [{"energy_eV": 1, "distance_Å": {"r²SCAN": 2.005, "LDA": 1.89, "PBE0": 1.999, "ωB97M-V": 1.961, "Hartree–Fock": 2.37, "MP2": 2.017, "CCSD(T)": 1.989, "ZBL": 2.409, "Kr–C": 2.372, "Molière": 2.424}, "formulas'_errors_in_%_of_r²SCAN's_distance": {"ZBL": 20.2, "Kr–C": 18.3, "Molière": 20.9}, "of_the_methods_but_Hartree–Fock": {"spread_in_%_of_r²SCAN's_distance": 6.3, "against_ZBL": "all stop the atoms closer together"}}, {"energy_eV": 3, "distance_Å": {"r²SCAN": 1.735, "LDA": 1.661, "PBE0": 1.737, "ωB97M-V": 1.72, "Hartree–Fock": 1.892, "MP2": 1.745, "CCSD(T)": 1.731, "ZBL": 1.961, "Kr–C": 1.989, "Molière": 2.061}, "formulas'_errors_in_%_of_r²SCAN's_distance": {"ZBL": 13.0, "Kr–C": 14.6, "Molière": 18.8}, "of_the_methods_but_Hartree–Fock": {"spread_in_%_of_r²SCAN's_distance": 4.8, "against_ZBL": "all stop the atoms closer together"}}, {"energy_eV": 10, "distance_Å": {"r²SCAN": 1.404, "LDA": 1.376, "PBE0": 1.405, "ωB97M-V": 1.403, "Hartree–Fock": 1.45, "MP2": 1.406, "CCSD(T)": 1.404, "ZBL": 1.532, "Kr–C": 1.586, "Molière": 1.676}, "formulas'_errors_in_%_of_r²SCAN's_distance": {"ZBL": 9.1, "Kr–C": 12.9, "Molière": 19.3}, "of_the_methods_but_Hartree–Fock": {"spread_in_%_of_r²SCAN's_distance": 2.2, "against_ZBL": "all stop the atoms closer together"}}, {"energy_eV": 30, "distance_Å": {"r²SCAN": 1.149, "LDA": 1.135, "PBE0": 1.148, "ωB97M-V": 1.149, "Hartree–Fock": 1.168, "MP2": 1.149, "CCSD(T)": 1.15, "ZBL": 1.192, "Kr–C": 1.243, "Molière": 1.338}, "formulas'_errors_in_%_of_r²SCAN's_distance": {"ZBL": 3.8, "Kr–C": 8.2, "Molière": 16.5}, "of_the_methods_but_Hartree–Fock": {"spread_in_%_of_r²SCAN's_distance": 1.3, "against_ZBL": "all stop the atoms closer together"}}, {"energy_eV": 100, "distance_Å": {"r²SCAN": 0.862, "LDA": 0.853, "PBE0": 0.861, "ωB97M-V": 0.861, "Hartree–Fock": 0.874, "MP2": 0.86, "CCSD(T)": 0.861, "ZBL": 0.87, "Kr–C": 0.908, "Molière": 0.989}, "formulas'_errors_in_%_of_r²SCAN's_distance": {"ZBL": 0.9, "Kr–C": 5.3, "Molière": 14.7}, "of_the_methods_but_Hartree–Fock": {"spread_in_%_of_r²SCAN's_distance": 1.1, "against_ZBL": "all stop the atoms closer together"}}, {"energy_eV": 300, "distance_Å": {"r²SCAN": 0.607, "LDA": 0.604, "PBE0": 0.606, "ωB97M-V": 0.606, "Hartree–Fock": 0.609, "MP2": 0.606, "CCSD(T)": 0.606, "ZBL": 0.623, "Kr–C": 0.65, "Molière": 0.7}, "formulas'_errors_in_%_of_r²SCAN's_distance": {"ZBL": 2.7, "Kr–C": 7.2, "Molière": 15.4}, "of_the_methods_but_Hartree–Fock": {"spread_in_%_of_r²SCAN's_distance": 0.5, "against_ZBL": "all stop the atoms closer together"}}, {"energy_eV": 1000, "distance_Å": {"r²SCAN": 0.4111, "LDA": 0.4101, "PBE0": 0.411, "ωB97M-V": 0.4111, "Hartree–Fock": 0.4119, "MP2": 0.4109, "CCSD(T)": 0.4111, "ZBL": 0.4069, "Kr–C": 0.423, "Molière": 0.4356}, "formulas'_errors_in_%_of_r²SCAN's_distance": {"ZBL": -1.0, "Kr–C": 2.9, "Molière": 6.0}, "of_the_methods_but_Hartree–Fock": {"spread_in_%_of_r²SCAN's_distance": 0.2, "against_ZBL": "all stop the atoms farther apart"}}, {"energy_eV": 3000, "distance_Å": {"r²SCAN": 0.2577, "LDA": 0.2573, "PBE0": 0.2576, "ωB97M-V": 0.2577, "Hartree–Fock": 0.2579, "MP2": 0.2576, "CCSD(T)": 0.2577, "ZBL": 0.2571, "Kr–C": 0.2638, "Molière": 0.2612}, "formulas'_errors_in_%_of_r²SCAN's_distance": {"ZBL": -0.2, "Kr–C": 2.4, "Molière": 1.4}, "of_the_methods_but_Hartree–Fock": {"spread_in_%_of_r²SCAN's_distance": 0.2, "against_ZBL": "all stop the atoms farther apart"}}]}, "momentum_transfer_cross_section": {"about": "The classical scattering integral of 1 − cos θ over the impact area, at that energy in the centre-of-mass frame, by our own quadrature. A calculated curve counts only where it's positive, so the pair's attraction is left out. The nuclear stopping is the energy that the moving atom loses to one at rest, integrated over the impact area, and so is that area times half its loss in a head-on collision. It's for the elements' mean masses, and leaves out electronic stopping.", "values": [{"energy_eV": 100, "area_Å²": {"r²SCAN": 2.85, "LDA": 2.8, "PBE0": 2.85, "ωB97M-V": 2.85, "MP2": 2.85, "CCSD(T)": 2.86, "ZBL": 2.91, "Kr–C": 3.18, "Molière": 3.75}, "formulas'_errors_in_%_of_r²SCAN's_area": {"ZBL": 2.1, "Kr–C": 11.4, "Molière": 31.5}, "nuclear_stopping": {"Na on V": {"energy_in_the_laboratory_eV": 145, "eV_Å²": {"r²SCAN": 177.0, "ZBL": 181.0}}, "V on Na": {"energy_in_the_laboratory_eV": 322, "eV_Å²": {"r²SCAN": 393.0, "ZBL": 401.0}}}}, {"energy_eV": 300, "area_Å²": {"r²SCAN": 1.5, "LDA": 1.48, "PBE0": 1.49, "ωB97M-V": 1.49, "MP2": 1.49, "CCSD(T)": 1.49, "ZBL": 1.56, "Kr–C": 1.7, "Molière": 2.0}, "formulas'_errors_in_%_of_r²SCAN's_area": {"ZBL": 3.9, "Kr–C": 13.4, "Molière": 33.7}, "nuclear_stopping": {"Na on V": {"energy_in_the_laboratory_eV": 435, "eV_Å²": {"r²SCAN": 279.0, "ZBL": 290.0}}, "V on Na": {"energy_in_the_laboratory_eV": 965, "eV_Å²": {"r²SCAN": 619.0, "ZBL": 643.0}}}}, {"energy_eV": 1000, "area_Å²": {"r²SCAN": 0.69, "LDA": 0.686, "PBE0": 0.689, "ωB97M-V": 0.69, "MP2": 0.688, "CCSD(T)": 0.689, "ZBL": 0.7, "Kr–C": 0.761, "Molière": 0.845}, "formulas'_errors_in_%_of_r²SCAN's_area": {"ZBL": 1.6, "Kr–C": 10.4, "Molière": 22.6}, "nuclear_stopping": {"Na on V": {"energy_in_the_laboratory_eV": 1451, "eV_Å²": {"r²SCAN": 429.0, "ZBL": 436.0}}, "V on Na": {"energy_in_the_laboratory_eV": 3216, "eV_Å²": {"r²SCAN": 950.0, "ZBL": 965.0}}}}, {"energy_eV": 3000, "area_Å²": {"r²SCAN": 0.306, "LDA": 0.305, "PBE0": 0.306, "ωB97M-V": 0.306, "MP2": 0.306, "CCSD(T)": 0.306, "ZBL": 0.3, "Kr–C": 0.321, "Molière": 0.328}, "formulas'_errors_in_%_of_r²SCAN's_area": {"ZBL": -2.0, "Kr–C": 4.8, "Molière": 7.0}, "nuclear_stopping": {"Na on V": {"energy_in_the_laboratory_eV": 4354, "eV_Å²": {"r²SCAN": 571.0, "ZBL": 560.0}}, "V on Na": {"energy_in_the_laboratory_eV": 9648, "eV_Å²": {"r²SCAN": 1260.0, "ZBL": 1240.0}}}}]}, "electronic_states": {"about": "In r²SCAN. The screening is the energy as a share of the bare nuclei's repulsion. The spin is the excess of electrons with one spin over those with the other, or 2S. Where S² is well over S(S + 1), the determinant mixes several spin states, and its spin needn't be the true ground state's. Other methods' spins are given where their lowest configuration's differs. A dipole is positive if the second atom's end is. The next configuration's energy is over the lowest's, and is given only where one that was run lies within 1 eV. It has to differ in its numbers of σ, π, δ or φ electrons, or of doubly filled orbitals.", "values": [{"distance_Å": 0.15, "screening": 0.369, "electrons": "16 σ, 14 π, 4 δ", "spin": 4, "S²": 6.0, "highest_filled_level_eV": -5.38, "dipole_D": -0.9, "spin_in_other_methods": {"LDA": 2}, "next_configuration_eV": 0.46, "starts_tried": 13}, {"distance_Å": 0.2, "screening": 0.281, "electrons": "17 σ, 13 π, 4 δ", "spin": 2, "S²": 2.0, "highest_filled_level_eV": -4.07, "dipole_D": -1.76, "next_configuration_eV": 0.48, "starts_tried": 11}, {"distance_Å": 0.25, "screening": 0.22, "electrons": "16 σ, 14 π, 4 δ", "spin": 2, "S²": 2.0, "highest_filled_level_eV": -3.58, "dipole_D": 4.07, "next_configuration_eV": 0.08, "starts_tried": 12}, {"distance_Å": 0.3, "screening": 0.178, "electrons": "16 σ, 14 π, 4 δ", "spin": 2, "S²": 2.0, "highest_filled_level_eV": -3.66, "dipole_D": 4.71, "next_configuration_eV": 0.67, "starts_tried": 11}, {"distance_Å": 0.35, "screening": 0.147, "electrons": "16 σ, 14 π, 4 δ", "spin": 2, "S²": 2.02, "highest_filled_level_eV": -3.72, "dipole_D": 4.6, "next_configuration_eV": 0.9, "starts_tried": 11}, {"distance_Å": 0.4, "screening": 0.119, "electrons": "18 σ, 12 π, 4 δ", "spin": 0, "S²": 0.0, "highest_filled_level_eV": -4.89, "dipole_D": 2.47, "starts_tried": 8}, {"distance_Å": 0.45, "screening": 0.0945, "electrons": "18 σ, 12 π, 4 δ", "spin": 0, "S²": 0.0, "highest_filled_level_eV": -4.95, "dipole_D": 2.66, "starts_tried": 8}, {"distance_Å": 0.5, "screening": 0.076, "electrons": "18 σ, 12 π, 4 δ", "spin": 0, "S²": 0.0, "highest_filled_level_eV": -4.8, "dipole_D": 2.75, "next_configuration_eV": 0.99, "starts_tried": 7}, {"distance_Å": 0.6, "screening": 0.0511, "electrons": "18 σ, 12 π, 4 δ", "spin": 0, "S²": 0.0, "highest_filled_level_eV": -4.58, "dipole_D": 2.57, "next_configuration_eV": 0.56, "starts_tried": 12}, {"distance_Å": 0.7, "screening": 0.0367, "electrons": "18 σ, 12 π, 4 δ", "spin": 0, "S²": 0.0, "highest_filled_level_eV": -4.56, "dipole_D": 1.87, "next_configuration_eV": 0.59, "starts_tried": 15}, {"distance_Å": 0.8, "screening": 0.0278, "electrons": "18 σ, 12 π, 4 δ", "spin": 0, "S²": 0.0, "highest_filled_level_eV": -4.38, "dipole_D": 0.92, "next_configuration_eV": 0.8, "starts_tried": 16}, {"distance_Å": 0.9, "screening": 0.0214, "electrons": "18 σ, 13 π, 3 δ", "spin": 2, "S²": 2.04, "highest_filled_level_eV": -3.71, "dipole_D": -0.49, "spin_in_other_methods": {"LDA": 0, "PBE0": 0, "ωB97M-V": 0, "Hartree–Fock": 4, "MP2": 0, "CCSD(T)": 0}, "next_configuration_eV": 0.05, "starts_tried": 22}, {"distance_Å": 1.0, "screening": 0.0157, "electrons": "18 σ, 14 π, 2 δ", "spin": 4, "S²": 6.13, "highest_filled_level_eV": -3.6, "dipole_D": -1.25, "next_configuration_eV": 0.9, "starts_tried": 18}, {"distance_Å": 1.1, "screening": 0.0112, "electrons": "18 σ, 14 π, 2 δ", "spin": 4, "S²": 6.14, "highest_filled_level_eV": -3.42, "dipole_D": -1.09, "starts_tried": 18}, {"distance_Å": 1.2, "screening": 0.00788, "electrons": "18 σ, 14 π, 2 δ", "spin": 4, "S²": 6.14, "highest_filled_level_eV": -3.46, "dipole_D": -0.7, "starts_tried": 18}, {"distance_Å": 1.3, "screening": 0.00552, "electrons": "18 σ, 14 π, 2 δ", "spin": 4, "S²": 6.15, "highest_filled_level_eV": -3.34, "dipole_D": -0.48, "starts_tried": 17}, {"distance_Å": 1.4, "screening": 0.00391, "electrons": "18 σ, 14 π, 2 δ", "spin": 4, "S²": 6.15, "highest_filled_level_eV": -3.33, "dipole_D": -0.41, "starts_tried": 16}, {"distance_Å": 1.5, "screening": 0.00282, "electrons": "18 σ, 14 π, 2 δ", "spin": 4, "S²": 6.17, "highest_filled_level_eV": -3.36, "dipole_D": -0.44, "next_configuration_eV": 0.96, "starts_tried": 16}, {"distance_Å": 1.6, "screening": 0.00208, "electrons": "18 σ, 14 π, 2 δ", "spin": 4, "S²": 6.18, "highest_filled_level_eV": -3.39, "dipole_D": -0.52, "next_configuration_eV": 0.61, "starts_tried": 16}, {"distance_Å": 1.8, "screening": 0.00118, "electrons": "18 σ, 14 π, 2 δ", "spin": 4, "S²": 6.18, "highest_filled_level_eV": -3.39, "dipole_D": -0.79, "next_configuration_eV": 0.1, "starts_tried": 19}, {"distance_Å": 2.0, "screening": 0.000562, "electrons": "19 σ, 14 π, 1 δ", "spin": 4, "S²": 6.13, "highest_filled_level_eV": -3.36, "dipole_D": -1.7, "next_configuration_eV": 0.14, "starts_tried": 19}, {"distance_Å": 2.2, "screening": 0.000124, "electrons": "19 σ, 14 π, 1 δ", "spin": 4, "S²": 6.14, "highest_filled_level_eV": -3.18, "dipole_D": -1.69, "next_configuration_eV": 0.21, "starts_tried": 20}, {"distance_Å": 2.4, "screening": -0.000169, "electrons": "19 σ, 14 π, 1 δ", "spin": 4, "S²": 6.17, "highest_filled_level_eV": -2.98, "dipole_D": -1.71, "next_configuration_eV": 0.21, "starts_tried": 20}, {"distance_Å": 2.6, "screening": -0.000364, "electrons": "19 σ, 14 π, 1 δ", "spin": 4, "S²": 6.21, "highest_filled_level_eV": -2.84, "dipole_D": -1.81, "next_configuration_eV": 0.18, "starts_tried": 25}]}, "convergence_with_the_basis": [{"distance_Å": 0.25, "r²SCAN_eV": {"double_zeta": 3233.4, "triple_zeta": 3200.0, "quadruple_zeta": 3198.7}, "triple_over_quadruple_in_%": 0.0}, {"distance_Å": 0.6, "r²SCAN_eV": {"double_zeta": 315.6, "triple_zeta": 310.5, "quadruple_zeta": 310.2}, "triple_over_quadruple_in_%": 0.1}, {"distance_Å": 1.1, "r²SCAN_eV": {"double_zeta": 37.34, "triple_zeta": 37.16, "quadruple_zeta": 37.14}, "triple_over_quadruple_in_%": 0.1}, {"distance_Å": 1.8, "r²SCAN_eV": {"double_zeta": 2.359, "triple_zeta": 2.393, "quadruple_zeta": 2.394}, "triple_over_quadruple_in_%": -0.1}], "against_VASP": {"about": "How close VASP's PAW files can come. These are other runs than those above: r²SCAN without spin and with Fermi smearing of 0.3 eV, for the pair and its atoms, so that both codes treat spin and occupations alike. The values are free energies. VASP had its PBE-made files, a cubic box of 11 Å and the stated cutoff. Its error is against PySCF with all electrons, and includes those of its frozen cores, its overlapping spheres, its cutoff and its box, and that of PySCF's basis. The box's reached 3.5% in tests with Cs, at 3 eV. VASP's error is given as a percentage only where the all-electron repulsion is over 3 eV. A null is a run that didn't converge or finish, as VASP's may not where its spheres overlap far.", "values": [{"distance_Å": 0.7, "all_electrons_eV": 188.7, "VASP_eV": {"Na and V at 400 eV": -7.146, "Na_pv and V_pv at 400 eV": 210.7, "Na_sv_GW and V_sv_GW at 900 eV": 320.0}, "error_in_%": {"Na and V at 400 eV": -103.8, "Na_pv and V_pv at 400 eV": 11.7, "Na_sv_GW and V_sv_GW at 900 eV": 69.6}}, {"distance_Å": 0.8, "all_electrons_eV": 124.2, "VASP_eV": {"Na and V at 400 eV": -7.803, "Na_pv and V_pv at 400 eV": 124.4, "Na_sv_GW and V_sv_GW at 900 eV": 187.0}, "error_in_%": {"Na and V at 400 eV": -106.3, "Na_pv and V_pv at 400 eV": 0.1, "Na_sv_GW and V_sv_GW at 900 eV": 50.5}}, {"distance_Å": 0.9, "all_electrons_eV": 84.13, "VASP_eV": {"Na and V at 400 eV": -6.295, "Na_pv and V_pv at 400 eV": 73.89, "Na_sv_GW and V_sv_GW at 900 eV": 108.7}, "error_in_%": {"Na and V at 400 eV": -107.5, "Na_pv and V_pv at 400 eV": -12.2, "Na_sv_GW and V_sv_GW at 900 eV": 29.2}}, {"distance_Å": 1.0, "all_electrons_eV": 56.26, "VASP_eV": {"Na and V at 400 eV": -3.707, "Na_pv and V_pv at 400 eV": 45.32, "Na_sv_GW and V_sv_GW at 900 eV": 64.24}, "error_in_%": {"Na and V at 400 eV": -106.6, "Na_pv and V_pv at 400 eV": -19.4, "Na_sv_GW and V_sv_GW at 900 eV": 14.2}}, {"distance_Å": 1.1, "all_electrons_eV": 36.91, "VASP_eV": {"Na and V at 400 eV": -0.882, "Na_pv and V_pv at 400 eV": 29.06, "Na_sv_GW and V_sv_GW at 900 eV": 39.3}, "error_in_%": {"Na and V at 400 eV": -102.4, "Na_pv and V_pv at 400 eV": -21.3, "Na_sv_GW and V_sv_GW at 900 eV": 6.5}}, {"distance_Å": 1.2, "all_electrons_eV": 23.96, "VASP_eV": {"Na and V at 400 eV": 1.463, "Na_pv and V_pv at 400 eV": 19.5, "Na_sv_GW and V_sv_GW at 900 eV": 24.81}, "error_in_%": {"Na and V at 400 eV": -93.9, "Na_pv and V_pv at 400 eV": -18.6, "Na_sv_GW and V_sv_GW at 900 eV": 3.5}}, {"distance_Å": 1.3, "all_electrons_eV": 15.52, "VASP_eV": {"Na and V at 400 eV": 2.883, "Na_pv and V_pv at 400 eV": 13.59, "Na_sv_GW and V_sv_GW at 900 eV": 15.97}, "error_in_%": {"Na and V at 400 eV": -81.4, "Na_pv and V_pv at 400 eV": -12.4, "Na_sv_GW and V_sv_GW at 900 eV": 2.9}}, {"distance_Å": 1.4, "all_electrons_eV": 10.09, "VASP_eV": {"Na and V at 400 eV": 3.282, "Na_pv and V_pv at 400 eV": 9.544, "Na_sv_GW and V_sv_GW at 900 eV": 10.46}, "error_in_%": {"Na and V at 400 eV": -67.5, "Na_pv and V_pv at 400 eV": -5.4, "Na_sv_GW and V_sv_GW at 900 eV": 3.7}}, {"distance_Å": 1.5, "all_electrons_eV": 6.623, "VASP_eV": {"Na and V at 400 eV": 3.004, "Na_pv and V_pv at 400 eV": 6.613, "Na_sv_GW and V_sv_GW at 900 eV": 6.975}, "error_in_%": {"Na and V at 400 eV": -54.6, "Na_pv and V_pv at 400 eV": -0.1, "Na_sv_GW and V_sv_GW at 900 eV": 5.3}}, {"distance_Å": 1.6, "all_electrons_eV": 4.393, "VASP_eV": {"Na and V at 400 eV": 2.471, "Na_pv and V_pv at 400 eV": 4.482, "Na_sv_GW and V_sv_GW at 900 eV": 4.688}, "error_in_%": {"Na and V at 400 eV": -43.8, "Na_pv and V_pv at 400 eV": 2.0, "Na_sv_GW and V_sv_GW at 900 eV": 6.7}}, {"distance_Å": 1.8, "all_electrons_eV": 1.923, "VASP_eV": {"Na and V at 400 eV": 1.353, "Na_pv and V_pv at 400 eV": 1.948, "Na_sv_GW and V_sv_GW at 900 eV": 2.065}}, {"distance_Å": 2.0, "all_electrons_eV": 0.66, "VASP_eV": {"Na and V at 400 eV": 0.476, "Na_pv and V_pv at 400 eV": 0.67, "Na_sv_GW and V_sv_GW at 900 eV": 0.724}}]}, "notes_on_the_results": {"doubts": ["At 1.8, 2, 2.2, 2.4, 2.6 Å a coupled-cluster amplitude is over 0.25, so one determinant describes the pair poorly, and MP2 and CCSD(T) are less sure there."]}, "run_times": ["a free atom's levels in PySCF, in r²SCAN and then Hartree–Fock, to choose its frozen core, 2 runs (1 atoms): 3 to 5 s each on 16 vCPUs (AMD EPYC).", "all-electron runs of a free atom in PySCF: a search of its configurations in r²SCAN, and then LDA, PBE0, ωB97M-V, Hartree–Fock, MP2 and CCSD(T), 2 runs (1 atoms): 11 to 315 s each on 16 vCPUs (AMD EPYC).", "all-electron runs of the pair at each distance in PySCF: a search of its configurations in r²SCAN, and then LDA, PBE0, ωB97M-V, Hartree–Fock, MP2 and CCSD(T) (2 atoms): 7,499 s on 16 vCPUs (AMD EPYC).", "a search of the pair's configurations, in all-electron Hartree–Fock in PySCF (2 atoms): 515 s on 16 vCPUs (AMD EPYC).", "all-electron runs of a free atom in PySCF, from each high-spin filling of its s and d orbitals: r²SCAN, LDA, PBE0, ωB97M-V, Hartree–Fock, MP2 and CCSD(T) (1 atoms): 146 s on 16 vCPUs (AMD EPYC).", "all-electron r²SCAN single points without spin in PySCF, of the pair and its atoms (2 atoms): 82 s on 16 vCPUs (AMD EPYC)."]}